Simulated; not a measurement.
{"defect": "La in place of Hf", "place": "0.7 Å into the amorphous HfO₂ from interface 2, amorphous InGa₃Zn₂O₈ over amorphous HfO₂", "stack": "amorphous HfO₂ on amorphous InGa₃Zn₂O₈", "series": ["an impurity on one Hf site of amorphous HfO₂ (at atom Hf169) in a stack of amorphous HfO₂ on amorphous InGa₃Zn₂O₈, by its element"], "model": "The clean cell has 260 atoms and is 11.0 × 11.0 Å in the plane. It repeats 14 Å of amorphous InGa₃Zn₂O₈ and 12 Å of amorphous HfO₂, with no vacuum. The periodic stack has 14 Å of amorphous InGa₃Zn₂O₈ and 12 Å of amorphous HfO₂, with two abrupt interfaces and no hydrogen. Both glasses were melted and quenched together, with walls to keep their cations from mixing, on the learned potential NEP89, and then annealed on the learned potential PET-MAD, while a restraint kept the layers from polarising along the normal. This one was chosen from 8 that r²SCAN relaxed, by their energies, gaps, built-in fields and odd coordinations. It was quenched as InGaZnO₄, and Ga then replaced half of the In, evenly in depth and on the sites with fewer neighbours. r²SCAN aged it by keeping whichever of 601 local disturbances lowered it, and relaxed its atoms and its period at a fixed area. The glass rearranged on that replacement, with atoms moving by up to 2.3 Å, so a site may have other neighbours than in the InGaZnO₄ stack. It is one model of many possible local structures.", "method": "Plane-wave PAW DFT in our DFT code, with waves that fade out about a cutoff of 510 eV and end at 561, the one k-point (¼, ¼, ¼) and 0.01 eV of Gaussian smearing. The meta-GGA r²SCAN and the screened hybrid HSE06 each relaxed all the atoms, at a fixed lattice. The learned potential PET-MAD, which knows no charge, relaxed 42 starts near this site and proposed 13 forms. Rough neutral single points, and then the relaxed states' orbitals, suggested which charges could be stable with the Fermi level between about -0.2 and 4.5 eV on HSE06's scale below. No charge past ±4 was tried, nor past ±2 in a cell that differs from the clean one only by an O atom or an added H. r²SCAN relaxed the likeliest forms, and some that were built by rule, with the charge +3, +2, +1, 0 or −1. In each charge that it held, it also relaxed any new form among the lowest two that another learned potential found from those forms and 32 or more distortions. That search had two rounds, whose starts and forms are counted together, repeats included. The second had more and other distortions, and handed up to twice as many forms to r²SCAN. HSE06 relaxed the lowest of them and further starts, with the charge +1, 0 or −1. Each charge's lowest state was then solved again, in every functional, with a free spin and a search for lower electronic states. A charge counts only if it stays at the defect. Its periodic images are removed by this study's own solution of Komsa and Pasquarello's model, with a Gaussian charge and a fitted dipole between layers of calculated permittivity, lined up at the far atoms. As a check, HSE06 relaxed each state again in a cell of twice the area, without that search. A layer's band edges are calculated apart, in the same functional on a k-mesh, and lined up by the potential at its inner atoms. They are the bulk material's, and lack a thin layer's confinement, though a monolayer's are those of the lone sheet. A crystal's have r²SCAN's shift from spin–orbit coupling, which nothing else has, and a glass's lie in the tails of its bands. No energy has vibrations or temperature.", "known_errors": "Against 10 measured levels of dangling bonds at Si and SiC under SiO₂, HSE06 was 0.58 eV off on average (28% of the gap). That failed our check, as it did no better between like cases than predicting no change. On Si its +1/0 levels were on average 0.31 eV too low (28%), and its 0/−1 levels 0.13 eV too high (12%). On SiC those of a C adatom over a second-layer C, which may not be the measured centre, were 2.01 eV too high (62%). Against 46 measured levels of main-group defects in bulk crystals, placed in the middle of such stacks' channels, HSE06 gave a value for 43, and was 0.13 eV off on average (7% of the gap). That missed our marks, but beat predicting no change between like cases. Against 24 measured levels of transition metals placed likewise, HSE06 was 0.18 eV off on average (13% of the gap). That passed our check. Against 9 measured levels in insulators, which are less surely assigned, HSE06 gave a value for 7, and was 0.54 eV off on average (8% of the insulator's calculated gap), mostly too low. That missed our marks, but beat predicting no change between like cases. Against 36 measured valence offsets at insulators, HSE06 was 0.73 eV off on average (36% of their size), mostly too low. That missed our marks, but beat predicting no change between like cases. HSE06's isotropic hyperfine couplings were a median of 22% from 9 measured ones. That missed our marks, but beat predicting no change between like cases. A 4×4 k-mesh moved r²SCAN's formation energies of seven defects by up to 0.03 eV (about 1%) in a stack on Si that is 12 Å wide, and a Si vacancy's by 0.18 eV (about 5%) in one of 11 Å. The search for forms had one round unless the method says two, and it can miss a lower one, above all in a glass. After one round, a harder search put some charge over 0.1 eV lower in r²SCAN in 18 of 70 random defects, by 0.55 eV on average (19% of those formation energies) and up to 1.3. After two, a third round did so in 8 of 50 others, by 0.47 eV on average (23% of those formation energies) and up to 1.0. A state with fewer than two unpaired electrons had our DFT code's light search for lower electronic states, and its standard one lowered none of 180 such states. In 139 defects, VASP's r²SCAN levels on the same structures differed by 0.02 eV on average (0.8% of the first layer's HSE06 gap).", "notes": ["In HSE06 these atoms have left their sites in the clean stack, by up to 1.9 Å: in charge +1, O230. The energies and levels of such a charge include that rearrangement.", "In HSE06's charge +1 the stack's own anions have bonded to each other (O186–O230), which takes two holes. A level that makes such a bond may be the stack's own, and the search reaches it beside only some defects.", "The defect may have further levels in its own layer's wider gap, since a charge whose orbital lies in the bands of amorphous InGa₃Zn₂O₈ can't be kept on it here.", "In HSE06 the valence band of amorphous HfO₂ reaches into the gap of amorphous InGa₃Zn₂O₈, to 0.07 eV, so a level or a Fermi level under that lies in that band."], "conventions": "Edges, levels and orbitals count from each functional's own valence edge of amorphous InGa₃Zn₂O₈, where that layer comes nearest to the defect. A formation energy has the Fermi level there, and exchanges atoms with double hcp La and hcp Hf. A solid element has its r²SCAN structure, a dense k-mesh, and no spin unless it's Cr, Mn, Fe, Co or Ni. A hybrid's energy for a metal is a doubtful zero, as the program often warned there of an unstable state, and its search lowered Co and Ni by 0.1 to 0.3 eV an atom. Atoms keep their numbers in the clean stack. The near atoms' places count from the defect's centre, with z across the layers. Each is at its periodic image nearest that, so a bond may cross the cell's edge. An IAO charge is an atom's charge in our DFT code's intrinsic atomic orbitals. A distortion includes any shift of whole layers against each other, which so small a cell can exaggerate.", "the_site_in_the_clean_stack_in_HSE06": {"atoms": [{"atom": "Hf169", "bonds_angstrom": ["O 1.991", "O 2.019", "O 2.087", "O 2.107", "O 2.166", "O 2.169"], "iao_charge": 1.53}]}, "band_edges_eV": {"HSE06": {"amorphous InGa₃Zn₂O₈": {"valence": 0.0, "conduction": 2.86}, "amorphous HfO₂": {"valence": 0.07, "conduction": 5.62}}, "HISS": {"amorphous InGa₃Zn₂O₈": {"valence": 0.0, "conduction": 3.81}, "amorphous HfO₂": {"valence": 0.14, "conduction": 6.49}}, "TASK": {"amorphous InGa₃Zn₂O₈": {"valence": 0.0, "conduction": 2.71}, "amorphous HfO₂": {"valence": -0.09, "conduction": 5.23}}, "r²SCAN": {"amorphous InGa₃Zn₂O₈": {"valence": 0.0, "conduction": 1.71}, "amorphous HfO₂": {"valence": -0.07, "conduction": 4.37}}}, "lowest held charges as the Fermi level rises through the gap of amorphous InGa₃Zn₂O₈": {"HSE06": ["+1", "−1"], "HISS": ["+1", "−1"], "TASK": ["+1", "−1"], "r²SCAN": ["+1", "−1"]}, "charge_transition_levels": [{"charges": "+1/0", "eV": {"HSE06": 1.75, "HISS": 2.33, "TASK": 0.63, "r²SCAN": 0.64}, "against amorphous InGa₃Zn₂O₈": {"in the gap": ["HSE06", "HISS", "TASK", "r²SCAN"]}, "in_HSE06": {"both_charges_can_be_the_lowest": false, "mass_weighted_distortion_angstrom_root_u": 10.8, "note": "The two charges differ in their bonds, so the distortion and any relaxation energy include that rebonding, which may have a barrier.", "from the edges of amorphous InGa₃Zn₂O₈, eV": {"over_valence": 1.75, "under_conduction": 1.12}, "from the edges of amorphous HfO₂, eV": {"over_valence": 1.68, "under_conduction": 3.88}, "eV in a cell of twice the area": 1.6}}, {"charges": "+1/−1", "eV": {"HSE06": 1.43, "HISS": 1.93, "TASK": 0.51, "r²SCAN": 0.52}, "against amorphous InGa₃Zn₂O₈": {"in the gap": ["HSE06", "HISS", "TASK", "r²SCAN"]}, "in_HSE06": {"both_charges_can_be_the_lowest": true, "mass_weighted_distortion_angstrom_root_u": 13.9, "note": "The two charges differ in their bonds, so the distortion and any relaxation energy include that rebonding, which may have a barrier.", "from the edges of amorphous InGa₃Zn₂O₈, eV": {"over_valence": 1.43, "under_conduction": 1.43}, "from the edges of amorphous HfO₂, eV": {"over_valence": 1.36, "under_conduction": 4.19}, "eV in a cell of twice the area": 1.38}}, {"charges": "0/−1", "eV": {"HSE06": 1.12, "HISS": 1.54, "TASK": 0.4, "r²SCAN": 0.39}, "against amorphous InGa₃Zn₂O₈": {"in the gap": ["HSE06", "HISS", "TASK", "r²SCAN"]}, "in_HSE06": {"both_charges_can_be_the_lowest": false, "mass_weighted_distortion_angstrom_root_u": 9.9, "note": "The two charges differ in their bonds, so the distortion and any relaxation energy include that rebonding, which may have a barrier.", "from the edges of amorphous InGa₃Zn₂O₈, eV": {"over_valence": 1.12, "under_conduction": 1.74}, "from the edges of amorphous HfO₂, eV": {"over_valence": 1.05, "under_conduction": 4.5}, "at the fixed atoms of charge 0": {"vertical_level_eV": 2.89, "relaxation_energy_eV": 1.77}, "eV in a cell of twice the area": 1.17}}], "U = E(q+1) + E(q−1) − 2E(q), in eV, by q": {"0": {"HSE06": -0.62, "HISS": -0.79, "TASK": -0.24, "r²SCAN": -0.25}}, "charge_states": [{"charge": "+1", "formation_energy_eV": {"HSE06": 1.78, "HISS": 1.45, "r²SCAN": 2.67}, "in_HSE06": {"net_spin_moment_mu_B": 0, "atoms": [{"atom": "La261", "bonds_angstrom": {"O244": 2.207, "O94": 2.322, "O86": 2.389, "O62": 2.462, "O98": 2.499, "O186": 2.529, "O230": 2.577, "O189": 3.026}, "iao_charge": 1.0}, {"atom": "Ga13", "bonds_angstrom": {"O102": 1.858, "O110": 1.913, "O222": 1.953, "O206": 1.962, "O107": 2.034}, "iao_charge": 1.03, "iao_charge_in_the_clean_stack": 1.02}, {"atom": "O231", "bonds_angstrom": {"Zn44": 1.959, "In32": 2.103, "In24": 2.125}, "bond_angles_degrees": [96.4, 104.4, 131.9], "iao_charge": -0.97, "iao_charge_in_the_clean_stack": -0.94}, {"atom": "In32", "bonds_angstrom": {"O231": 2.103, "O70": 2.126, "O93": 2.218, "O75": 2.219, "O192": 2.319, "O233": 2.346}, "iao_charge": 1.2, "iao_charge_in_the_clean_stack": 1.19}, {"atom": "O230", "bonds_angstrom": {"O186": 1.455, "Zn44": 2.024, "Hf155": 2.203, "La261": 2.577}, "bond_angles_degrees": [69.0, 71.6, 99.5, 105.2, 109.0, 153.2], "iao_charge": -0.54, "iao_charge_in_the_clean_stack": -1.03}, {"atom": "Zn44", "bonds_angstrom": {"O231": 1.959, "O110": 1.974, "O134": 1.983, "O230": 2.024}, "bond_angles_degrees": [88.8, 99.4, 99.4, 99.8, 111.1, 146.3], "iao_charge": 1.53, "iao_charge_in_the_clean_stack": 1.52}, {"atom": "O186", "bonds_angstrom": {"O230": 1.455, "Ga35": 2.111, "Hf155": 2.161, "La261": 2.529}, "bond_angles_degrees": [72.1, 75.3, 97.4, 102.1, 126.0, 156.6], "iao_charge": -0.39, "iao_charge_in_the_clean_stack": -0.92}, {"atom": "Zn50", "bonds_angstrom": {"O125": 1.939, "O103": 1.958, "O96": 2.012, "O70": 2.162}, "bond_angles_degrees": [83.3, 87.1, 109.1, 116.0, 122.3, 143.3], "iao_charge": 1.48, "iao_charge_in_the_clean_stack": 1.49}], "new_bonds_angstrom": {"Ga35–O186": 2.11, "O62–La261": 2.46, "O86–La261": 2.39, "O94–La261": 2.32, "O98–La261": 2.5, "O186–O230": 1.45, "O186–La261": 2.53, "O189–La261": 3.03, "O230–La261": 2.58, "O244–La261": 2.21}, "broken_bonds_angstrom": {"Ga13–O231": 2.65, "In32–O230": 3.57, "Zn44–O186": 2.85, "Zn50–O230": 3.73, "Zn54–O103": 2.45}, "largest_move_of_a_host_atom_angstrom": {"within 5 Å": 1.88, "beyond": 0.47}, "included_correction_for_periodic_images_eV": 0.06, "near_atoms_angstrom": {"La261": [0.07, 0.0, 0.0], "O244": [-0.67, 1.53, -1.39], "O86": [-1.73, -1.28, -0.91], "O94": [1.14, -1.88, -0.86], "O62": [-1.42, 0.98, 1.7], "O98": [-0.29, -2.01, 1.44], "O186": [1.2, 1.95, 1.15], "O230": [2.2, 0.91, 1.13], "O189": [2.34, 1.09, -1.68], "Hf148": [-0.7, -3.08, -0.52], "O208": [0.45, -0.37, -3.17], "Zn53": [2.42, -2.3, 0.55], "In38": [-1.35, -0.78, 3.08], "Ga35": [-0.25, 2.26, 2.65], "Hf141": [2.44, -0.97, -2.36], "O134": [0.42, 0.42, 3.56], "Hf149": [-0.93, 3.41, -0.82], "Hf155": [2.71, 2.51, -0.29], "Zn44": [2.26, 0.02, 2.95], "O110": [2.43, -1.87, 2.4], "O233": [-4.37, 0.61, 1.57], "O103": [1.18, 3.37, 3.5], "O192": [4.72, 1.93, 0.29], "O231": [4.16, 0.49, 3.08], "O75": [-3.66, 2.85, 2.66], "O125": [3.22, 4.47, 0.62], "Zn50": [2.39, 4.42, 2.37], "Ga13": [4.13, -2.16, 3.23], "O96": [1.3, -4.97, 2.89], "O107": [5.4, -1.66, 1.72], "O206": [3.32, -1.44, 4.87], "In32": [5.22, 2.22, 2.53], "O102": [4.05, -4.01, 3.25], "In24": [4.28, 0.44, 5.2], "O70": [4.42, 4.12, 3.05], "O222": [-5.24, -1.82, 4.26], "O93": [-5.42, 2.12, 4.72]}}, "change of HSE06's formation energy in a cell of twice the area, eV": 0.11, "higher_forms_without_the_electronic_search": {"HSE06": [{"eV_higher": 0.03, "net_spin_moment_mu_B": 0, "new_bonds_angstrom": {"O62–La261": 2.43, "O86–La261": 2.39, "O94–La261": 2.29, "O98–La261": 2.48, "O186–O230": 1.44, "O186–La261": 2.52, "O189–La261": 3.11, "O244–La261": 2.19}, "broken_bonds_angstrom": {"Ga13–O231": 2.49, "In32–O230": 2.5, "Zn44–O230": 2.67, "O67–Hf145": 3.15}}], "r²SCAN": [{"eV_higher": 0.04, "net_spin_moment_mu_B": 0, "new_bonds_angstrom": {"O62–La261": 2.45, "O86–La261": 2.4, "O94–La261": 2.3, "O98–La261": 2.49, "O186–O230": 1.47, "O186–La261": 2.51, "O189–La261": 3.07, "O244–La261": 2.2}, "broken_bonds_angstrom": {"Zn44–O230": 2.68, "O67–Hf145": 3.15}}, {"eV_higher": 0.11, "net_spin_moment_mu_B": 0, "new_bonds_angstrom": {"Ga10–O231": 2.12, "Ga35–O186": 1.97, "Zn44–O67": 2.0, "O62–La261": 2.41, "O67–Hf155": 2.26, "O67–La261": 3.02, "O86–La261": 2.42, "O94–La261": 2.39, "O98–La261": 2.36, "O134–O186": 1.46, "Hf152–O184": 2.19, "O186–La261": 2.73, "O244–La261": 2.3}, "broken_bonds_angstrom": {"Ga7–O107": 2.53, "Ga13–O231": 2.58, "Ga35–O134": 2.67, "In38–O98": 2.82, "Ga40–O123": 2.57, "Zn44–O134": 2.94, "Zn53–O67": 2.58, "O67–Hf141": 2.85, "O67–Hf145": 4.31, "Hf153–O184": 3.71, "Hf155–O186": 4.04}}, {"eV_higher": 0.53, "net_spin_moment_mu_B": 0, "new_bonds_angstrom": {"Ga10–O231": 2.14, "In32–O233": 2.27, "Ga35–O186": 2.05, "O62–La261": 2.48, "O86–La261": 2.34, "O94–O98": 1.5, "O94–La261": 2.4, "O106–Hf162": 2.22, "O108–Hf148": 2.32, "Hf166–O221": 2.53, "O186–La261": 2.36, "O208–La261": 2.91, "O244–La261": 2.21}, "broken_bonds_angstrom": {"In32–O192": 3.03, "In38–O98": 3.25, "O94–Hf141": 3.3, "O106–Hf151": 2.91}}]}}, {"charge": "0", "formation_energy_eV": {"HSE06": 3.53, "HISS": 3.78, "r²SCAN": 3.31}, "in_HSE06": {"net_spin_moment_mu_B": 1, "atoms": [{"atom": "La261", "bonds_angstrom": {"O244": 2.2, "O94": 2.309, "O186": 2.325, "O86": 2.362, "O62": 2.462, "O98": 2.505, "O189": 3.136}, "iao_charge": 0.98}, {"atom": "O230", "bonds_angstrom": {"Zn50": 1.971, "Hf155": 2.155, "In32": 2.194}, "bond_angles_degrees": [100.0, 108.5, 109.3], "iao_charge": -0.75, "iao_charge_in_the_clean_stack": -1.03}, {"atom": "O186", "bonds_angstrom": {"Zn44": 1.954, "Hf155": 2.11, "La261": 2.325}, "bond_angles_degrees": [109.9, 117.3, 131.1], "iao_charge": -0.76, "iao_charge_in_the_clean_stack": -0.92}, {"atom": "Zn44", "bonds_angstrom": {"O186": 1.954, "O231": 1.975, "O110": 2.025, "O134": 2.071}, "bond_angles_degrees": [88.5, 94.8, 103.2, 109.9, 114.1, 143.1], "iao_charge": 1.53, "iao_charge_in_the_clean_stack": 1.52}], "new_bonds_angstrom": {"O62–La261": 2.46, "O86–La261": 2.36, "O94–La261": 2.31, "O98–La261": 2.51, "O186–La261": 2.33, "O189–La261": 3.14, "O244–La261": 2.2}, "broken_bonds_angstrom": {"Zn44–O230": 2.48}, "largest_move_of_a_host_atom_angstrom": {"within 5 Å": 0.53, "beyond": 0.16}, "hirshfeld_spins": {"O230": 0.48, "O186": 0.39}, "hyperfine_couplings_MHz": [{"atom": "O230", "isotope": "O-17", "isotropic": -88.3, "principal_values": [-261.1, -2.5, -1.3]}, {"atom": "O186", "isotope": "O-17", "isotropic": -77.5, "principal_values": [-216.9, -8.2, -7.4]}, {"atom": "La261", "isotope": "La-139", "isotropic": 108.0, "principal_values": [79.7, 80.3, 164.0]}, {"atom": "O70", "isotope": "O-17", "isotropic": -19.3, "principal_values": [-38.1, -9.9, -9.9]}], "included_correction_for_periodic_images_eV": -0.01, "near_atoms_angstrom": {"La261": [0.0, 0.0, 0.0], "O244": [-0.68, 1.56, -1.39], "O94": [1.11, -1.83, -0.86], "O186": [1.76, 1.14, 1.01], "O86": [-1.74, -1.3, -0.92], "O62": [-1.46, 0.99, 1.72], "O98": [-0.32, -2.03, 1.44], "O189": [2.38, 1.15, -1.7], "Hf148": [-0.69, -3.09, -0.5], "O208": [0.45, -0.33, -3.17], "Zn53": [2.44, -2.17, 0.55], "In38": [-1.37, -0.79, 3.09], "Hf141": [2.44, -0.9, -2.33], "Zn44": [2.25, 0.26, 2.68], "Ga35": [-0.36, 2.24, 2.77], "O134": [0.39, 0.49, 3.55], "Hf149": [-0.89, 3.43, -0.79], "Hf155": [2.79, 2.56, -0.17], "O110": [2.38, -1.74, 2.4], "O230": [2.94, 2.53, 1.98], "O231": [4.19, 0.28, 3.07], "Zn50": [2.43, 4.39, 2.39], "In32": [5.05, 2.23, 2.53]}}, "change of HSE06's formation energy in a cell of twice the area, eV": -0.03, "higher_forms_without_the_electronic_search": {"r²SCAN": [{"eV_higher": 0.23, "net_spin_moment_mu_B": 1, "new_bonds_angstrom": {"Ga35–O186": 2.05, "In39–O204": 2.49, "O62–La261": 2.52, "O86–La261": 2.35, "O94–La261": 2.37, "O98–La261": 2.61, "O108–Hf148": 2.57, "O186–La261": 2.34, "O189–La261": 3.0, "O208–La261": 3.03, "O244–La261": 2.22}, "broken_bonds_angstrom": {"In32–O192": 2.68, "In38–O98": 3.11}}]}}, {"charge": "−1", "formation_energy_eV": {"HSE06": 4.65, "HISS": 5.32, "r²SCAN": 3.7}, "in_HSE06": {"net_spin_moment_mu_B": 0, "atoms": [{"atom": "La261", "bonds_angstrom": {"O244": 2.213, "O186": 2.317, "O94": 2.326, "O86": 2.372, "O62": 2.52, "O98": 2.546, "O189": 2.86, "O208": 3.025}, "iao_charge": 0.97}, {"atom": "Ga6", "bonds_angstrom": {"O234": 1.856, "O118": 1.878, "O203": 1.886, "O75": 1.937, "O240": 2.275}, "iao_charge": 1.08, "iao_charge_in_the_clean_stack": 1.07}, {"atom": "O93", "bonds_angstrom": {"In24": 2.132, "In32": 2.132, "In37": 2.17}, "bond_angles_degrees": [99.0, 101.2, 139.8], "iao_charge": -0.89, "iao_charge_in_the_clean_stack": -0.83}, {"atom": "In32", "bonds_angstrom": {"O230": 2.032, "O93": 2.132, "O75": 2.247, "O233": 2.271, "O231": 2.307, "O70": 2.321}, "iao_charge": 1.2, "iao_charge_in_the_clean_stack": 1.19}, {"atom": "O192", "bonds_angstrom": {"Hf152": 2.063, "Hf151": 2.076, "Hf155": 2.114}, "bond_angles_degrees": [103.3, 111.9, 131.6], "iao_charge": -0.77, "iao_charge_in_the_clean_stack": -0.81}], "new_bonds_angstrom": {"In32–O233": 2.27, "Ga35–O186": 2.01, "O62–La261": 2.52, "O86–La261": 2.37, "O94–La261": 2.33, "O98–La261": 2.55, "O186–La261": 2.32, "O189–La261": 2.86, "O208–La261": 3.03, "O244–La261": 2.21}, "broken_bonds_angstrom": {"Ga6–O93": 2.77, "In32–O192": 2.85}, "largest_move_of_a_host_atom_angstrom": {"within 5 Å": 0.81, "beyond": 0.43}, "included_correction_for_periodic_images_eV": 0.04, "near_atoms_angstrom": {"La261": [0.06, -0.03, -0.13], "O244": [-0.81, 1.55, -1.41], "O186": [1.21, 1.5, 1.17], "O62": [-1.47, 0.98, 1.6], "O86": [-1.73, -1.37, -0.94], "O94": [1.19, -1.92, -0.87], "O98": [-0.29, -2.05, 1.38], "O189": [2.3, 1.03, -1.55], "O208": [0.41, -0.37, -3.12], "Hf148": [-0.66, -3.15, -0.49], "Ga35": [-0.14, 2.19, 2.5], "In38": [-1.31, -0.77, 2.97], "Zn53": [2.48, -2.28, 0.58], "Zn44": [2.34, 0.47, 2.56], "Hf141": [2.47, -0.98, -2.3], "O134": [0.42, 0.41, 3.53], "Hf149": [-0.88, 3.44, -0.8], "Hf155": [2.74, 2.49, -0.03], "O230": [3.28, 2.29, 2.04], "O233": [-4.46, 0.75, 1.59], "O203": [-3.05, 0.3, 3.82], "O234": [-1.2, 2.59, 4.07], "O192": [4.71, 1.73, -0.05], "O231": [4.28, 0.13, 3.19], "O75": [-3.66, 2.87, 2.74], "Hf152": [5.43, -0.2, 0.08], "Ga6": [-2.97, 2.1, 4.38], "Hf151": [-5.15, 2.56, -1.58], "In32": [5.2, 2.2, 2.71], "In24": [4.15, 0.42, 5.28], "O70": [4.59, 4.39, 3.18], "O118": [-3.14, 1.79, 6.22], "O240": [-3.59, 4.24, 4.8], "O93": [5.3, 2.16, 4.84], "In37": [5.3, 4.3, 5.22]}}, "change of HSE06's formation energy in a cell of twice the area, eV": 0.01, "higher_forms_without_the_electronic_search": {"HSE06": [{"eV_higher": 0.12, "net_spin_moment_mu_B": 0, "new_bonds_angstrom": {"O62–La261": 2.44, "O86–La261": 2.35, "O94–La261": 2.39, "O98–La261": 2.46, "O186–La261": 2.25, "O244–La261": 2.27}, "broken_bonds_angstrom": {"In38–O98": 2.97, "Ga40–O123": 2.55}}], "r²SCAN": [{"eV_higher": 0.12, "net_spin_moment_mu_B": 0, "new_bonds_angstrom": {"O62–La261": 2.45, "O86–La261": 2.36, "O94–La261": 2.41, "O98–La261": 2.47, "O186–La261": 2.25, "O244–La261": 2.29}, "broken_bonds_angstrom": {"In38–O98": 2.97, "Ga40–O123": 2.58}}]}}], "to_add_to_HSE06's_formation_energies_eV": {"with Hf from amorphous HfO₂ that is in equilibrium with the element O": -10.39}, "charges_tried_and_not_held": {"r²SCAN": {"+3": "a hole lay in the stack's own filled states, wholly or in part", "+2": "a hole lay in the stack's own filled states, wholly or in part"}}, "agreement_of_the_functionals": {"formation_energies_of_one_sign": "3 of 3"}, "run_times": ["r²SCAN relaxation in our DFT code (260 atoms): 227 s on 16 vCPUs (AMD EPYC).", "search of the defect's forms with the learned potential PET-MAD, 2 runs (260 atoms): 200 to 302 s each on 16 vCPUs (AMD EPYC, Intel Xeon).", "r²SCAN single point with a search for lower states in our DFT code (260 atoms): 201 s on 32 vCPUs (AMD EPYC).", "r²SCAN rough single points on the proposed forms in our DFT code, 4 runs (260 atoms): 195 to 420 s each on 16 vCPUs (AMD EPYC 9755, Intel Xeon 6975P-C).", "r²SCAN relaxation in our DFT code, 23 runs (260 atoms): 16 to 50 s each on one H100.", "relaxations with a learned potential, and not DFT, 6 runs (260 atoms): 9 to 20 s each on one shared H100.", "r²SCAN single point with a search for lower states in our DFT code, 4 runs (260 atoms): 19 to 23 s each on one H100.", "HSE06 relaxation in our DFT code (260 atoms): 405 s on 32 vCPUs (AMD EPYC).", "HSE06 single point with a search for lower states in our DFT code (260 atoms): 1,134 s on 32 vCPUs (AMD EPYC).", "HSE06 relaxation in our DFT code, 9 runs (260 to 520 atoms): 25 to 204 s each on one H100.", "HSE06 single point with a search for lower states in our DFT code, 4 runs (260 atoms): 63 to 79 s each on one H100.", "HISS single point with a search for lower states in our DFT code, 3 runs (260 atoms): 77 to 86 s each on one H100.", "HISS single point with a search for lower states in our DFT code (260 atoms): 1,857 s on 32 vCPUs (Intel Xeon).", "TASK single point with a search for lower states in our DFT code, 3 runs (260 atoms): 19 to 24 s each on one H100.", "TASK single point with a search for lower states in our DFT code (260 atoms): 219 s on 32 vCPUs (AMD EPYC).", "HSE06 relaxation in our DFT code (520 atoms): 54 s on one H200."]}